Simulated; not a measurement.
{"material": "BaTiO₃/PbTiO₃ on BaTiO₃(001)", "family": "junctions of perovskite oxides", "design": {"substrate": "BaTiO3", "face": "001", "first": "BaTiO3", "second": "PbTiO3"}, "junction": "BaTiO₃/PbTiO₃ on BaTiO₃(001)", "structure": "perovskite", "substrate": "BaTiO₃", "face": "(001)", "method": {"program": "dft", "version": "0.2.0 for most permittivities and relaxations of superlattices", "settings": "PAW at 520 eV. Each layer is relaxed in r²SCAN as a strained bulk crystal. Its band edges are those of a dielectric-dependent hybrid, which is PBE0 with its share of exact exchange set once to the inverse of the layer's electronic permittivity in r²SCAN. r²SCAN adds the shifts from a finer k-mesh and from spin–orbit coupling. The potentials at the atoms of an r²SCAN superlattice line up the two layers, whose middles are held while the interfaces relax, and the barriers are the mean of its two interfaces'."}, "check_against_measurements": {"summary": "The barrier for holes was compared with five measured junctions (Schafranek et al., 2011; Treske et al., 2015; Baniecki et al., 2017; Kim et al., 2019; Hoffmann et al., 2026), which are too few for a verdict. Two of the five are photoemission values that their authors think 0.3 and 0.4 eV too small, and two more junctions were left out since laboratories disagree. Its mean error was 0.58 eV in a value, more than the measured values' mean size of 0.34 eV, and 0.43 eV in a change between two junctions, which beats predicting no change (0.73 eV) only through one of the five. Two barriers calculated as 1.1 eV were measured as 0.16 and 0.30 eV, and one calculated as −0.54 eV as 0.15 eV. HSE06, which hadn't been chosen beforehand, did better on the same five, with 0.37 eV in a value and 0.16 eV in a change. The barrier for electrons did worse than predicting no change, with a mean error of 1.2 eV on six junctions, whose values were derived from valence offsets and gaps, or from tunnelling fits that their authors call underestimates (Kim et al., 2017 and 2019; Cho et al., 2021). Alloys and the gaps are unchecked.", "properties": {"barrier for holes": {"bar": "missed, with too few cases, an error in a change of 0.43 eV, against a bar of 0.35 and 0.73 for predicting no change, and an error in a value of 0.58 eV, against a bar of 0.17", "least_change_taken_as_resolved": "0.75 eV"}}, "failed": {"barrier for electrons": "an error in a change of 0.83 eV, against a bar of 0.13 and 0.27 for predicting no change"}}, "warnings": "An alloy is one small ordered cell, the interfaces are undoped, and the atoms don't vibrate. Whether a layer could be grown, or would relax its strain, separate or take another structure, is untested. Each bulk layer keeps a centre of inversion, so a ferroelectric is calculated unpolarised. The superlattice's free planes can polarise. In five junctions with a titanate, barring their moves in the plane changed the r²SCAN line-up by up to 0.05 eV. Relaxed in the DFT code's r²SCAN, eleven alloys' lattice constants lay from 0.1% below to 0.8% above the interpolated ones, so an alloy's strains can be out by that much. Two B cations in equal amounts are in rock-salt order, whose gap may be far from a random alloy's. The layers share an AO plane at one interface and a BO₂ plane at the other, and the barriers are the mean of the two. Those planes leave no charge even where the cations' valences differ, so any electron gas is left out.", "definitions": "The barrier for electrons is the second layer's conduction edge less the first's, and that for holes is the first's valence edge less the second's. Of the four methods, the last is the result, and the only one that the check against measurements speaks of. The substrate only sets the lattice in the plane. Strain is positive under tension, against a lattice that in an alloy is interpolated linearly between calculated ones.", "barriers_from_the_first_layer_into_the_second_eV": {"r²SCAN": {"electrons": 0.149, "holes": -0.566}, "HSE06": {"electrons": 0.234, "holes": -0.882}, "dielectric-dependent hybrid": {"electrons": 0.103, "holes": -0.918}, "that hybrid with spin–orbit coupling": {"electrons": 0.078, "holes": -0.905}}, "calculated_alignment": "between straddling and staggered, as one barrier is under 0.1 eV", "layers": [{"material": "BaTiO₃", "is_an_ordered_model_of_an_alloy": false, "strains_along_the_cell_vectors_in_the_plane_percent": [0.0, 0.0], "principal_strains_in_the_plane_percent": [0.0, 0.0], "strain_along_the_growth_percent": -0.01, "mean_bonds_A": {"Ti–O": 1.997}, "mean_B_O_B_angles_degrees": {"in the plane": 180.0, "across the plane": 180.0}, "electronic_permittivity_r2scan": 6.04, "share_of_exact_exchange": 0.165, "orbitals_of_the_edges_r2scan": {"valence": {"O 2p": 1.0}, "conduction": {"Ti 3d": 1.0}}, "gap_eV": {"r²SCAN": 2.173, "HSE06": 3.222, "dielectric-dependent hybrid": 3.203, "that hybrid with spin–orbit coupling": 3.187}, "structure_before_relaxing_A": {"symbols": ["O", "O", "O", "O", "O", "O", "O", "O", "O", "O", "O", "O", "Ti", "Ti", "Ti", "Ti", "Ba", "Ba", "Ba", "Ba"], "cell": [[5.649, 0.0, 0.0], [0.0, 5.649, 0.0], [0.0, 0.0, 7.988]], "positions": [[1.271025, 1.553475, -0.199722], [4.095525, 1.271025, 0.199722], [1.553475, 4.377975, -0.199722], [4.377975, 4.095525, 0.199722], [0.282418, 0.0, 1.997], [2.542082, 2.8245, 1.997], [1.271025, 1.553475, 4.193722], [4.095525, 1.271025, 3.794278], [1.553475, 4.377975, 4.193722], [4.377975, 4.095525, 3.794278], [-0.282418, 0.0, 5.991], [3.106918, 2.8245, 5.991], [0.0, 0.0, 0.0], [2.8245, 2.8245, 0.0], [0.0, 0.0, 3.994], [2.8245, 2.8245, 3.994], [2.8245, 0.0, 1.997], [0.0, 2.8245, 1.997], [2.8245, 0.0, 5.991], [0.0, 2.8245, 5.991]]}, "structure_after_relaxing_A": {"symbols": ["O", "O", "O", "O", "O", "O", "O", "O", "O", "O", "O", "O", "Ti", "Ti", "Ti", "Ti", "Ba", "Ba", "Ba", "Ba"], "cell": [[5.649, 0.0, 0.0], [0.0, 5.649, 0.0], [0.0, 0.0, 7.987592]], "positions": [[1.412402, 1.412211, 7.987475], [4.236902, 1.412289, 0.000116], [1.412098, 4.236711, 7.987475], [4.236598, 4.236789, 0.000116], [0.000198, -4.3e-05, 1.996898], [2.824302, 2.824457, 1.996898], [1.412402, 1.412211, 3.993912], [4.236902, 1.412289, 3.99368], [1.412098, 4.236711, 3.993912], [4.236598, 4.236789, 3.99368], [5.648802, 4.3e-05, 5.990694], [2.824698, 2.824543, 5.990694], [0.0, 0.0, -0.0], [2.8245, 2.8245, -0.0], [-0.0, 0.0, 3.993796], [2.8245, 2.8245, 3.993796], [2.824537, -9e-06, 1.996898], [-3.7e-05, 2.824491, 1.996898], [2.824463, 9e-06, 5.990694], [3.7e-05, 2.824509, 5.990694]]}}, {"material": "PbTiO₃", "is_an_ordered_model_of_an_alloy": false, "strains_along_the_cell_vectors_in_the_plane_percent": [1.53, 1.53], "principal_strains_in_the_plane_percent": [1.53, 1.53], "strain_along_the_growth_percent": -1.3, "mean_bonds_A": {"Ti–O": 1.983}, "mean_B_O_B_angles_degrees": {"in the plane": 173.4, "across the plane": 171.2}, "electronic_permittivity_r2scan": 7.62, "share_of_exact_exchange": 0.131, "orbitals_of_the_edges_r2scan": {"valence": {"O 2p": 0.74, "Pb 6s": 0.259}, "conduction": {"Ti 3d": 0.997}}, "gap_eV": {"r²SCAN": 1.756, "HSE06": 2.574, "dielectric-dependent hybrid": 2.388, "that hybrid with spin–orbit coupling": 2.36}, "structure_before_relaxing_A": {"symbols": ["O", "O", "O", "O", "O", "O", "O", "O", "O", "O", "O", "O", "Ti", "Ti", "Ti", "Ti", "Pb", "Pb", "Pb", "Pb"], "cell": [[5.649, 0.0, 0.0], [0.0, 5.649, 0.0], [0.0, 0.0, 7.797742]], "positions": [[1.271025, 1.553475, -0.194936], [4.095525, 1.271025, 0.194936], [1.553475, 4.377975, -0.194936], [4.377975, 4.095525, 0.194936], [0.282461, 0.0, 1.949436], [2.542039, 2.8245, 1.949436], [1.271025, 1.553475, 4.093807], [4.095525, 1.271025, 3.703935], [1.553475, 4.377975, 4.093807], [4.377975, 4.095525, 3.703935], [-0.282461, 0.0, 5.848307], [3.106961, 2.8245, 5.848307], [0.0, 0.0, 0.0], [2.8245, 2.8245, 0.0], [0.0, 0.0, 3.898871], [2.8245, 2.8245, 3.898871], [2.8245, 0.0, 1.949436], [0.0, 2.8245, 1.949436], [2.8245, 0.0, 5.848307], [0.0, 2.8245, 5.848307]]}, "structure_after_relaxing_A": {"symbols": ["O", "O", "O", "O", "O", "O", "O", "O", "O", "O", "O", "O", "Ti", "Ti", "Ti", "Ti", "Pb", "Pb", "Pb", "Pb"], "cell": [[5.649, 0.0, 0.0], [0.0, 5.649, 0.0], [0.0, 0.0, 7.766584]], "positions": [[1.408932, 1.415594, 7.651826], [4.233432, 1.408906, 0.114759], [1.415568, 4.240094, 7.651826], [4.240068, 4.233406, 0.114759], [0.149942, 0.001552, 1.941646], [2.674558, 2.826052, 1.941646], [1.408932, 1.415594, 3.998051], [4.233432, 1.408906, 3.768533], [1.415568, 4.240094, 3.998051], [4.240068, 4.233406, 3.768533], [5.499058, -0.001552, 5.824938], [2.974442, 2.822948, 5.824938], [0.0, -0.0, 0.0], [2.8245, 2.8245, 0.0], [0.0, -0.0, 3.883292], [2.8245, 2.8245, 3.883292], [2.846074, -0.003285, 1.941646], [-0.021574, 2.821215, 1.941646], [2.802926, 0.003285, 5.824938], [0.021574, 2.827785, 5.824938]]}}], "superlattice": {"thicknesses_A": {"BaTiO₃": 22.0, "PbTiO₃": 25.2}, "atoms_held": [1, 3, 6, 8, 11, 14, 17, 20, 23, 26, 29, 31, 34, 36, 39, 42, 45, 48, 51, 53, 56, 59, 63, 66, 70, 73, 76, 79, 82, 85, 89, 92, 95, 98, 102, 105, 108, 111, 115, 118], "structure_before_relaxing_A": {"symbols": ["O", "O", "O", "O", "O", "O", "O", "O", "O", "O", "O", "O", "O", "O", "O", "O", "O", "O", "O", "O", "O", "O", "O", "O", "O", "O", "O", "O", "O", "O", "O", "O", "O", "Ti", "Ti", "Ti", "Ti", "Ti", "Ti", "Ti", "Ti", "Ti", "Ti", "Ti", "Ba", "Ba", "Ba", "Ba", "Ba", "Ba", "Ba", "Ba", "Ba", "Ba", "Ba", "O", "O", "O", "O", "O", "O", "O", "O", "O", "O", "O", "O", "O", "O", "O", "O", "O", "O", "O", "O", "O", "O", "O", "O", "O", "O", "O", "O", "O", "O", "O", "O", "O", "O", "O", "O", "O", "O", "O", "Ti", "Ti", "Ti", "Ti", "Ti", "Ti", "Ti", "Ti", "Ti", "Ti", "Ti", "Ti", "Ti", "Pb", "Pb", "Pb", "Pb", "Pb", "Pb", "Pb", "Pb", "Pb", "Pb", "Pb", "Pb", "Pb"], "cell": [[5.649, 0.0, 0.0], [0.0, 5.649, 0.0], [0.0, 0.0, 47.207276]], "positions": [[1.412402, 1.412211, 47.207159], [1.412402, 1.412211, 7.987475], [1.412402, 1.412211, 15.975067], [4.236902, 1.412289, 7.987708], [4.236902, 1.412289, 15.9753], [1.412098, 4.236711, 47.207159], [1.412098, 4.236711, 7.987475], [1.412098, 4.236711, 15.975067], [4.236598, 4.236789, 7.987708], [4.236598, 4.236789, 15.9753], [0.000198, 5.648957, 1.996898], [0.000198, 5.648957, 9.98449], [0.000198, 5.648957, 17.972082], [2.824302, 2.824457, 1.996898], [2.824302, 2.824457, 9.98449], [2.824302, 2.824457, 17.972082], [1.412402, 1.412211, 3.993912], [1.412402, 1.412211, 11.981504], [1.412402, 1.412211, 19.969096], [4.236902, 1.412289, 3.99368], [4.236902, 1.412289, 11.981272], [4.236902, 1.412289, 19.968864], [1.412098, 4.236711, 3.993912], [1.412098, 4.236711, 11.981504], [1.412098, 4.236711, 19.969096], [4.236598, 4.236789, 3.99368], [4.236598, 4.236789, 11.981272], [4.236598, 4.236789, 19.968864], [5.648802, 4.3e-05, 5.990694], [5.648802, 4.3e-05, 13.978286], [2.824698, 2.824543, 5.990694], [2.824698, 2.824543, 13.978286], [2.824698, 2.824543, 21.965878], [-0.0, -0.0, 0.0], [-0.0, -0.0, 7.987592], [-0.0, -0.0, 15.975184], [2.8245, 2.8245, 7.987592], [2.8245, 2.8245, 15.975184], [-0.0, -0.0, 3.993796], [-0.0, -0.0, 11.981388], [-0.0, -0.0, 19.96898], [2.8245, 2.8245, 3.993796], [2.8245, 2.8245, 11.981388], [2.8245, 2.8245, 19.96898], [2.824537, 5.648991, 1.996898], [2.824537, 5.648991, 9.98449], [2.824537, 5.648991, 17.972082], [5.648963, 2.824491, 1.996898], [5.648963, 2.824491, 9.98449], [5.648963, 2.824491, 17.972082], [2.824463, 9e-06, 5.990694], [2.824463, 9e-06, 13.978286], [3.7e-05, 2.824509, 5.990694], [3.7e-05, 2.824509, 13.978286], [3.7e-05, 2.824509, 21.965878], [1.408932, 1.415594, 23.792766], [1.408932, 1.415594, 31.55935], [1.408932, 1.415594, 39.325934], [4.233432, 1.408906, 24.022283], [4.233432, 1.408906, 31.788867], [4.233432, 1.408906, 39.555451], [4.233432, 1.408906, 0.114759], [1.415568, 4.240094, 23.792766], [1.415568, 4.240094, 31.55935], [1.415568, 4.240094, 39.325934], [4.240068, 4.233406, 24.022283], [4.240068, 4.233406, 31.788867], [4.240068, 4.233406, 39.555451], [4.240068, 4.233406, 0.114759], [0.149942, 0.001552, 25.84917], [0.149942, 0.001552, 33.615754], [0.149942, 0.001552, 41.382338], [2.674558, 2.826052, 25.84917], [2.674558, 2.826052, 33.615754], [2.674558, 2.826052, 41.382338], [1.408932, 1.415594, 27.905575], [1.408932, 1.415594, 35.672159], [1.408932, 1.415594, 43.438743], [4.233432, 1.408906, 27.676057], [4.233432, 1.408906, 35.442641], [4.233432, 1.408906, 43.209225], [1.415568, 4.240094, 27.905575], [1.415568, 4.240094, 35.672159], [1.415568, 4.240094, 43.438743], [4.240068, 4.233406, 27.676057], [4.240068, 4.233406, 35.442641], [4.240068, 4.233406, 43.209225], [5.499058, 5.647448, 21.965878], [5.499058, 5.647448, 29.732462], [5.499058, 5.647448, 37.499046], [5.499058, 5.647448, 45.26563], [2.974442, 2.822948, 29.732462], [2.974442, 2.822948, 37.499046], [2.974442, 2.822948, 45.26563], [-0.0, -0.0, 23.907524], [-0.0, -0.0, 31.674108], [-0.0, -0.0, 39.440692], [2.8245, 2.8245, 23.907524], [2.8245, 2.8245, 31.674108], [2.8245, 2.8245, 39.440692], [2.8245, 2.8245, -0.0], [-0.0, -0.0, 27.790816], [-0.0, -0.0, 35.5574], [-0.0, -0.0, 43.323984], [2.8245, 2.8245, 27.790816], [2.8245, 2.8245, 35.5574], [2.8245, 2.8245, 43.323984], [2.846074, 5.645715, 25.84917], [2.846074, 5.645715, 33.615754], [2.846074, 5.645715, 41.382338], [5.627426, 2.821215, 25.84917], [5.627426, 2.821215, 33.615754], [5.627426, 2.821215, 41.382338], [2.802926, 0.003285, 21.965878], [2.802926, 0.003285, 29.732462], [2.802926, 0.003285, 37.499046], [2.802926, 0.003285, 45.26563], [0.021574, 2.827785, 29.732462], [0.021574, 2.827785, 37.499046], [0.021574, 2.827785, 45.26563]]}, "structure_after_relaxing_A": {"symbols": ["O", "O", "O", "O", "O", "O", "O", "O", "O", "O", "O", "O", "O", "O", "O", "O", "O", "O", "O", "O", "O", "O", "O", "O", "O", "O", "O", "O", "O", "O", "O", "O", "O", "Ti", "Ti", "Ti", "Ti", "Ti", "Ti", "Ti", "Ti", "Ti", "Ti", "Ti", "Ba", "Ba", "Ba", "Ba", "Ba", "Ba", "Ba", "Ba", "Ba", "Ba", "Ba", "O", "O", "O", "O", "O", "O", "O", "O", "O", "O", "O", "O", "O", "O", "O", "O", "O", "O", "O", "O", "O", "O", "O", "O", "O", "O", "O", "O", "O", "O", "O", "O", "O", "O", "O", "O", "O", "O", "O", "Ti", "Ti", "Ti", "Ti", "Ti", "Ti", "Ti", "Ti", "Ti", "Ti", "Ti", "Ti", "Ti", "Pb", "Pb", "Pb", "Pb", "Pb", "Pb", "Pb", "Pb", "Pb", "Pb", "Pb", "Pb", "Pb"], "cell": [[5.649, 0.0, 0.0], [0.0, 5.649, 0.0], [0.0, 0.0, 47.207276]], "positions": [[1.411647, 1.338064, 47.213184], [1.412402, 1.412211, 7.987475], [1.466662, 1.429953, 15.972466], [4.236902, 1.412289, 7.987708], [4.292828, 1.393116, 15.972147], [1.423578, 4.163155, 47.219369], [1.412098, 4.236711, 7.987475], [1.46633, 4.21806, 15.974115], [4.236598, 4.236789, 7.987708], [4.292095, 4.254845, 15.971363], [0.007886, 5.651873, 2.016323], [0.000198, 5.648957, 9.98449], [0.001386, 5.646285, 17.965632], [2.820675, 2.826952, 2.016088], [2.824302, 2.824457, 9.98449], [2.828956, 2.821689, 17.96147], [1.433166, 1.466332, 4.009212], [1.412402, 1.412211, 11.981504], [1.352025, 1.387822, 19.947025], [4.217077, 1.467018, 4.006085], [4.236902, 1.412289, 11.981272], [4.169064, 1.411099, 19.971129], [1.392993, 4.291189, 4.009812], [1.412098, 4.236711, 11.981504], [1.363965, 4.238897, 19.947836], [4.258025, 4.291082, 4.005353], [4.236598, 4.236789, 11.981272], [4.182202, 4.205797, 19.952779], [5.648486, 0.014598, 6.003824], [5.648802, 4.3e-05, 13.978286], [2.825633, 2.839139, 6.003739], [2.824698, 2.824543, 13.978286], [2.808882, 2.765279, 21.929439], [-0.006858, 0.131487, 0.021791], [0.0, 0.0, 7.987592], [-0.095027, -0.000695, 15.970399], [2.8245, 2.8245, 7.987592], [2.72763, 2.825008, 15.973717], [0.001944, -0.10029, 4.005376], [0.0, 0.0, 11.981388], [0.136131, 0.006774, 19.950093], [2.825441, 2.724198, 4.00562], [2.8245, 2.8245, 11.981388], [2.92378, 2.856022, 19.957429], [2.824503, 5.65449, 2.014401], [2.824537, 5.648991, 9.98449], [2.836587, 5.654943, 17.969704], [5.651346, 2.829905, 2.014371], [5.648963, 2.824491, 9.98449], [5.648796, 2.822568, 17.95796], [2.825273, -0.016109, 6.008551], [2.824463, 9e-06, 13.978286], [0.00047, 2.808393, 6.008574], [3.7e-05, 2.824509, 13.978286], [0.049817, 2.844724, 21.929545], [1.358328, 1.367872, 23.87423], [1.408932, 1.415594, 31.55935], [1.418708, 1.327764, 39.354916], [4.157939, 1.351105, 23.899231], [4.233432, 1.408906, 31.788867], [4.235919, 1.346196, 39.513161], [4.248282, 1.341904, 0.035418], [1.359932, 4.197745, 23.909736], [1.415568, 4.240094, 31.55935], [1.413483, 4.154127, 39.35209], [4.186929, 4.185112, 23.897984], [4.240068, 4.233406, 31.788867], [4.245622, 4.169035, 39.517387], [4.236146, 4.165915, 0.031093], [-0.047778, -0.088855, 25.842515], [0.149942, 0.001552, 33.615754], [0.087906, -0.120346, 41.390078], [2.716886, 2.723003, 25.842542], [2.674558, 2.826052, 33.615754], [2.750915, 2.702774, 41.389937], [1.378385, 1.346512, 27.863316], [1.408932, 1.415594, 35.672159], [1.431308, 1.321484, 43.371729], [4.193491, 1.334298, 27.741445], [4.233432, 1.408906, 35.442641], [4.229391, 1.318838, 43.297565], [1.36861, 4.146932, 27.832841], [1.415568, 4.240094, 35.672159], [1.408136, 4.149027, 43.370033], [4.216022, 4.172497, 27.749285], [4.240068, 4.233406, 35.442641], [4.259319, 4.140089, 43.29736], [5.535713, 5.640078, 21.92439], [5.511469, 5.570283, 29.73283], [5.499058, 5.647448, 37.499046], [5.624385, 5.52623, 45.281002], [2.905288, 2.744516, 29.732014], [2.974442, 2.822948, 37.499046], [2.866573, 2.702957, 45.281006], [0.136596, 0.054046, 23.896655], [0.0, 0.0, 31.674108], [-0.021101, 0.135595, 39.436311], [2.906987, 2.914529, 23.889575], [2.8245, 2.8245, 31.674108], [2.840807, 2.960382, 39.436071], [2.82539, 2.956547, 0.022069], [0.027666, 0.142179, 27.795962], [0.0, 0.0, 35.5574], [-0.001943, 0.157456, 43.3335], [2.884349, 2.963016, 27.789351], [2.8245, 2.8245, 35.5574], [2.817901, 2.981912, 43.333362], [3.015958, 5.876642, 25.810206], [2.846074, 5.645715, 33.615754], [2.794208, 5.922978, 41.38964], [5.826702, 3.047794, 25.874282], [5.627426, 2.821215, 33.615754], [5.652217, 3.098755, 41.390386], [3.055718, 0.140483, 21.932029], [2.871231, 0.190403, 29.731074], [2.802926, 0.003285, 37.499046], [2.810717, 0.270573, 45.2803], [0.089078, 3.006216, 29.743488], [0.021574, 2.827785, 37.499046], [-0.016037, 3.093926, 45.27919]]}}, "run_times": ["r²SCAN relaxation of a strained layer in the DFT code, 4 runs (20 atoms): 22 to 50 s each on 16 vCPUs (AMD EPYC, Intel Xeon).", "r²SCAN bands and permittivity of a strained layer in the DFT code, 2 runs (20 atoms): 106 to 129 s each on 16 vCPUs (Intel Xeon).", "r²SCAN, HSE06, dielectric-dependent hybrid and spin–orbit levels of a strained layer in the DFT code, 2 runs (20 atoms): 105 to 122 s each on 16 vCPUs (AMD EPYC).", "r²SCAN relaxation of the superlattice (120 atoms): 530 s on 16 vCPUs (Intel Xeon)."]}